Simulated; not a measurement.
{"formula": "Co2TiAl", "space_group": "Fm-3m", "property": "optical response and colour of a metal", "method": {"name": "r²SCAN", "program": "dft", "known_error": "In our tests on 21 metals, its reflectance near 633 nm missed the measured one by 4 percentage points in the median, but by 19 to 28 in copper, TiN and AuAl₂, and in an earlier test by 38 in VN."}, "notes": ["The spectrum is that of independent particles, without local fields or spin–orbit coupling. The free electrons' damping isn't calculated, but taken as 0.1 eV. The transitions between bands are smeared by 0.1 eV, and their lifetimes, which would smooth peaks and dips, are left out.", "A reflectance is a flat surface's at normal incidence, and the colour is that of its mirror reflection in daylight. They and ε are means over polarisations. The film is free-standing and has that mean ε, and the sunlight is AM1.5G. The sphere is far smaller than the wavelength, and a value for a range is a mean over photon energy.", "These are the figures of the magnetic order that is given, and can change much with that order. The plasma energy and colour can be far off if the moments are false. Its magnetic order, with its orbitals, has less symmetry than the structure, and so adds to any difference between polarisations. Domains, or warmth, would average that part out.", "The lowest plasmon is taken as the first energy at which ε₁ rises through zero with an ε₂ under 2, or under 5 if that zero is sharp. The strongest peak of energy loss can lie far higher. Over 8 eV ε₁ often grazes zero, so the plasmon can be many eV wide, and another zero could have counted. Its energy hasn't been tested against measurement.", "The remaining notes are on the crystal's structure and ground state.", "r²SCAN can give a metal moments that are too large, or that the real one lacks, and can choose the wrong order."], "caution": "The crystal's structure or ground state is in some doubt; see the notes after the results.", "structure": {"cell": {"a": 5.821}, "sites": [["Co", "8c", 0.25, 0.25, 0.25], ["Ti", "4a", 0, 0, 0], ["Al", "4b", 0.5, 0.5, 0.5]], "relaxed_in": "r²SCAN", "starting_structure": "a calculated one from the Materials Project"}, "values": {"unscreened_plasma_energy_of_free_electrons_eV": 3.9, "polarisation_of_plasmon_and_onset": "in the direction in which the crystal conducts best", "lowest_plasmon_eV": 16.67, "interband_onset_eV": null, "reflectance_percent": {"450 nm": 53, "550 nm": 49, "633 nm": 48, "650 nm": 48}, "permittivity_at_633_nm": {"ε1": 15, "ε2": 20}, "interband_ε2": {"0.5 eV": 8.7, "0.75 eV": 12, "1 eV": 8.4, "1.25 eV": 8.8, "1.5 eV": 13, "2 eV": 20, "3 eV": 24, "5 eV": 7.5}, "colour_CIELAB": {"L*": 76, "a*": 0, "b*": -4, "C*": 4}, "sunlight_absorbed_by_an_opaque_piece_percent": 50, "daylight_through_a_10_nm_film_percent": 20, "width_of_hyperbolic_range_eV": null, "absorption_of_a_small_sphere_in_water_um2_per_um3": {"400 to 700 nm": 7.8, "700 to 1350 nm": 4.9}, "mean_interband_ε2_from_800_to_2500_nm": 10}, "ground_state": {"method": "r²SCAN", "program": "dft", "energy_above_hull_meV_per_atom": 0, "magnetic_order": "antiferromagnetic"}, "notes_on_the_results": {"notes": ["The free electrons' plasma energy is 3.90 eV (4.7 along a, 4.7 along b and 1.3 along c). The plasmon is given for light polarised in the direction in which the crystal conducts best. That polarisation's ε₁ first rises through zero at 1.10 eV, but with an ε₂ of 9.2 that is too damped to count as a plasmon. The lowest zero that is sharp, or has little loss, is the plasmon at 16.67 eV.", "Up to 8 eV, the mean ε₂ of the transitions between bands has a local peak of 27 at 2.6 eV. For light polarised in the direction in which the crystal conducts best, the ε₂ of the transitions between bands is already over 1 at 0.3 eV, the lowest energy that is looked at, so no onset is given. A clear window, in which it stays under 1 just above the plasmon, is looked for only where the plasmon lies under 5 eV.", "At 633 nm, by axis, ε is 14 + 15i along a, 14 + 15i along b and 16 + 31i along c. Depending on the polarisation, the reflectance runs from 44 to 56%, a contrast of 12 points.", "Between 0.5 and 5 eV, a small sphere of it in water absorbs with its most prominent peak at 1.08 eV, where its cross-section for each volume is 7.8 μm² per μm³ and ε is −0.93 + 9.4i for the polarisation that absorbs most. By 5 eV that cross-section has risen further, to 71. The sphere's plasmon needs ε₁ near −3.5 and a small ε₂.", "From 0.3 eV, the lowest energy that is looked at, to 0.70 eV the crystal is hyperbolic: ε₁ is negative for one polarisation and positive for another, and in both larger in size than ε₂. The loss matters least at 0.41 eV, where ε is −99 + 42i along a and 19 + 8.1i along c. Its upper end is set by the negative ε₁, where ε is −19 + 20i along a.", "The order of its spins splits polarisations that the structure makes alike, so its contrast between polarisations and any hyperbolic range may owe something to that order, and aren't given as values.", "The remaining notes are on the crystal's structure and ground state.", "In its magnetic order, a distortion strains the crystal by up to 2.2%, which is averaged out in the structure that is given."]}, "run_times": {"this_property": ["r²SCAN single point with independent-particle optics (8 atoms, 2,048 k-points, 62 empty bands, spin-polarised): 8.7 min on 16 vCPUs (AMD EPYC)."]}}